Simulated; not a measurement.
{"formula": "NiGa2Se4", "space_group": "P1", "property": "band gap and magnetic moments under pressure", "method": {"name": "r²SCAN, from cells of slightly less and more volume with the shape and atoms relaxed, at 0 K", "program": "dft", "known_error": "In our tests of r²SCAN on nine mostly stiff crystals without moments, the gap's dE/d ln V was on average 1.0 eV from the measured one and its dE/dP 7 meV per GPa, though a soft crystal's error per GPa can be many times that, and those tests say nothing of a magnet's slopes."}, "notes": ["The remaining notes are on the crystal's structure and ground state.", "r²SCAN can choose the wrong magnetic order, or give one to a crystal that really has none."], "caution": "The crystal's structure or ground state is in some doubt; see the notes after the results.", "values": {"gap_slope_with_pressure_meV_per_GPa": null, "gap_slope_with_log_volume_eV": null, "least_direct_gap_slope_with_log_volume_eV": null, "log_moment_slope_with_log_volume": null, "hydrostatic_bulk_modulus_GPa": null}, "structure": {"cell": {"a": 5.577, "b": 6.621, "c": 10.332, "alpha": 78.94, "beta": 74.38, "gamma": 65.37}, "sites": [["Ni", "1a", 0, 0, 0], ["Ni", "1a", 0.0367, 0.4561, 0.4827], ["Ga", "1a", 0.492, 0.2332, 0.7416], ["Ga", "1a", 0.5409, 0.7187, 0.2406], ["Ga", "1a", 0.7528, 0.6116, 0.8648], ["Ga", "1a", 0.7778, 0.0903, 0.3691], ["Se", "1a", 0.1267, 0.5584, 0.6706], ["Se", "1a", 0.1609, 0.0415, 0.182], ["Se", "1a", 0.3608, 0.9159, 0.8021], ["Se", "1a", 0.4077, 0.4042, 0.2919], ["Se", "1a", 0.6178, 0.2955, 0.9326], ["Se", "1a", 0.6416, 0.7773, 0.441], ["Se", "1a", 0.8926, 0.155, 0.5627], ["Se", "1a", 0.9158, 0.6606, 0.0479]], "relaxed_in": "r²SCAN", "starting_structure": "a calculated one from the Alexandria database"}, "ground_state": {"method": "r²SCAN", "program": "dft", "energy_above_hull_meV_per_atom": 49, "band_gap_eV": 0.79, "magnetic_order": "antiferromagnetic", "kind_of_order_is_decided_in_this_method": false}, "notes_on_the_results": {"notes": ["Under pressure the cell's shape doesn't follow smoothly, so the numbers that follow may be far off, and don't count as results. With 2% less and more volume (steps of 0.02 in ln V), and the shape and atoms relaxed, in the same magnetic order, the pressure changes by +0.84 and −0.83 GPa, which is a bulk modulus of 41.5 GPa. Each 1% of volume changes a by 0.42%, b by 0.38% and c by 0.28%, and the angles too. The r²SCAN gap changes by −20 meV when squeezed and by +27 meV when stretched, so dE/d ln V is 1.18 eV and dE/dP is −28.5 meV per GPa. The least direct gap changes by −37 meV when squeezed and by +33 meV when stretched, so its dE/d ln V is 1.77 eV and its dE/dP is −42.6 meV per GPa. The integral of the spin density's size, which is 0.28 μB per atom, changes by −0.17% when squeezed and by +0.25% when stretched, so d ln m/d ln V is 0.11.", "The remaining notes are on the crystal's structure and ground state.", "The crystal's relaxation began in space group I-4 with 7 atoms in the primitive cell, and didn't keep that symmetry.", "The crystal lies 49 meV per atom above another structure of this formula, one from our own calculations in space group P-3m1.", "The magnetic order is undecided, since the lowest states are too close to rank with confidence.", "The gap depends on the order: in r²SCAN and on the same k-points, another state, with a net moment of 2.0 μB per formula unit, has a gap that is 0.14 eV narrower.", "Without a U, the gap in r²SCAN of a compound with moments on an open d shell can be several times too narrow."]}, "run_times": {"this_property": ["r²SCAN relaxation in a fixed cell, 11 runs (28 atoms, 72 k-points, spin-polarised): from 2.9 min to 13 min (both of those: 5 steps) on 16 vCPUs, summing to 85 min.", "r²SCAN single point with band energies, 3 runs (28 atoms, 72 k-points, bands at 52 k-points, spin-polarised): 2.7 to 4.6 min each on 16 vCPUs (Intel Xeon), summing to 11 min.", "Together these used 25 vCPU-hours."]}}